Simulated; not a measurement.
{"formula": "Co2FeGe", "space_group": "Fm-3m", "property": "vacancy", "of": {"defect": "Co vacancy", "charge": 0}, "method": {"name": "r²SCAN supercell, relaxed in a fixed cell", "program": "dft", "known_error": "In 25 pure metals the vacancy's energy was 0.3 eV from the measured one on average and up to 1.1 eV off; no alloy or metallic compound was checked, and of magnetic compounds only two oxides, whose O vacancies were 0.3 and 0.9 eV too high."}, "notes": ["It is in a ferromagnetic supercell of 64 atoms that repeats every 9.9 Å.", "In the compound the chemical potential of Co is at most its element's, and wherever it is lower, the vacancy costs less by as much.", "The remaining notes are on the crystal's structure and ground state.", "r²SCAN can give a metal moments that are too large, or that the real one lacks, and can choose the wrong order."], "values": {"formation_energy_with_its_atom_put_in_its_element_eV": 0.74, "the_same_with_no_atom_moved_eV": 1.01, "element_as": "ferromagnetic fcc Co (space group Fm-3m, lower in r²SCAN than its usual form)", "change_of_net_moment_muB": -3.0}, "structure": {"cell": {"a": 5.703}, "sites": [["Co", "8c", 0.25, 0.25, 0.25], ["Fe", "4a", 0, 0, 0], ["Ge", "4b", 0.5, 0.5, 0.5]], "relaxed_in": "r²SCAN", "starting_structure": "a calculated one from the Materials Project"}, "ground_state": {"method": "r²SCAN", "program": "dft", "energy_above_hull_meV_per_atom": 0, "magnetic_order": "ferromagnetic"}, "notes_on_the_results": {"notes": ["Relaxing moves the nearest atoms: 4 Fe by 0.08 Å inwards on average; 4 Ge by 0.09 Å inwards on average; 6 Co by 0.02 Å outwards on average.", "A learned potential (PET-OMat) gave DFT its first guess, and found no other low minimum by pushing the atoms around this vacancy."]}, "run_times": {"this_property": ["The learned potential PET-OMat, relaxations of a supercell with a vacancy (63 atoms, 1 defect position): 21 s on 16 vCPUs (Intel Xeon).", "r²SCAN relaxation in a fixed cell, 2 runs (3×3×3 k-mesh, spin-polarised, 4 steps): 48 s (63 atoms) and 48 s (64 atoms) on 16 vCPUs (AMD EPYC).", "r²SCAN single point, 2 runs (4 atoms, spin-polarised): 6 s (432 k-points) and 11 s (3,456 k-points) on 4 vCPUs (AMD EPYC).", "r²SCAN single point, 2 runs (63 atoms, spin-polarised): 50 s (3×3×3 k-mesh) and 2.9 min (6×6×6 k-mesh) on 16 vCPUs (AMD EPYC).", "Together these used 91 vCPU-minutes.", "Its runs, timed or not, include those on the perfect crystal, but not any shared ones behind its element's energy."]}}